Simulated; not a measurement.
{"formula": "V3MnRh4", "space_group": "Pmc2_1", "property": "Bader charges", "method": {"name": "r²SCAN, with Bader's analysis of the density", "program": "our DFT code", "known_error": "In our tests on over 100 crystals, our DFT code's and VASP's mean charges of an element differed by 0.01 e in the median, and by about 0.3 e at most, in perchlorates, where our DFT code's match a calculation with all the electrons."}, "notes": ["Sites are numbered by element in the order of the structure's list, and are given only where an element's atoms differ by 0.05 e or more.", "A Bader charge is not an oxidation state: in a salt it's usually smaller, and in an alloy it also counts how the atoms share the space.", "Our own script averages the atoms' charges, and gives any maximum of the density on a bond between two like atoms of a non-metal or metalloid to those atoms.", "Electrons between the atoms, as in an electride, count as an atom's unless the density has a maximum there.", "The remaining notes are on the crystal's structure and ground state.", "r²SCAN can give a metal moments that are too large, or that the real one lacks, and can choose the wrong order."], "structure": {"cell": {"a": 5.639, "b": 4.414, "c": 8.757}, "sites": [["V", "2a", 0, 0.0589, 0], ["V", "2a", 0, 0.4381, 0.2158], ["V", "2b", 0.5, 0.0624, 0.0031], ["Mn", "2b", 0.5, 0.4335, 0.2116], ["Rh", "4c", 0.2461, 0.0744, 0.7477], ["Rh", "4c", 0.2462, 0.4333, 0.4635]], "relaxed_in": "r²SCAN", "starting_structure": "a calculated one from the Alexandria database"}, "values": {"mean_charges_e": {"V": 1.12, "Mn": 0.65, "Rh": -1.0}, "charges_of_unlike_sites_e": {"V1": 1.1, "V2": 1.15, "V3": 1.1}, "mean_basin_volumes_Å3": {"V": 9.7, "Mn": 10.5, "Rh": 17.4}}, "ground_state": {"method": "r²SCAN", "program": "our DFT code", "energy_above_hull_meV_per_atom": 25, "magnetic_order": "ferrimagnetic"}, "notes_on_the_results": {"notes": ["The remaining notes are on the crystal's structure and ground state.", "The crystal's relaxation began in space group Pmma with 16 atoms in the primitive cell, and didn't keep that symmetry."]}, "run_times": {"this_property": ["Our DFT code, r²SCAN single point with Bader charges (32 atoms, 192 k-points, spin-polarised): 5.2 min on 16 vCPUs (Intel Xeon)."]}}